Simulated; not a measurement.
{"formula": "MgWO4", "space_group": "P2/c", "property": "thermal expansion", "method": {"name": "the quasi-harmonic approximation to first order (Grüneisen's relation), by finite displacements in r²SCAN", "program": "The DFT code for the forces and stresses, with our own scripts for the phonons and their sums", "known_error": "In our test of r²SCAN on 31 insulators without moments, mostly simple and all bonded in three dimensions, the mean coefficient near 300 K was typically 9% from the measured one, and nine in ten were within 20%, while the seven whose axes were compared, all uniaxial, were typically 1 × 10⁻⁶/K off along an axis and 4 at worst, which a crystal that expands more may exceed."}, "notes": ["The phonons are frozen waves at 4 special wavevectors, in supercells of up to 48 atoms, with the crystal pulled and pushed by up to 0.8%.", "The modes and the stiffness are kept as at 0 K, so above 300 K a real crystal's coefficient usually rises further than these do.", "The full quasi-harmonic approximation, which lets the crystal soften as it swells and here, as a simplification, takes each frequency as a straight line in the strain, tends to overshoot in insulators.", "The listed modes are at the volume of 0 K, and their Grüneisen parameters are for pressure from all sides. A single mode's is less sure than a group's, above all at a low frequency.", "Left out are defects, melting and other changes of phase, and any anharmonicity beyond the modes' shift with strain.", "A mean coefficient is over the directions, and at one temperature unless a range is named. The bulk moduli are Reuss's bound. Those at 0 and 300 K are the static lattice's at those temperatures' volumes, so they have only the softening that comes from swelling. The modes are grouped by frequency, and their Grüneisen parameters are weighted by heat capacity. Those, the thermal pressures and any compliances are at the volume of 0 K with zero-point motion, and the mean coefficient is the thermal pressure over three times the modulus there.", "Wavevectors q are in the reciprocal axes of the conventional cell.", "The values leave out spin–orbit coupling.", "The remaining notes are on the crystal's structure and ground state.", "In a wide-gap oxide of Ti, V, Nb, Ta, Mo or W, the gap in r²SCAN is typically 0 to 15% below the measured edge of absorption, by our tests."], "caution": "The crystal's structure or ground state is in some doubt; see the notes after the results.", "structure": {"cell": {"a": 4.685, "b": 5.687, "c": 4.923, "beta": 90.5}, "sites": [["Mg", "2e", 0, 0.1713, 0.25], ["W", "2f", 0.5, 0.6827, 0.25], ["O", "4g", 0.243, 0.1229, 0.5995], ["O", "4g", 0.284, 0.3926, 0.0633]], "relaxed_in": "r²SCAN", "starting_structure": "a measured one from the Crystallography Open Database"}, "values": {"mean_linear_expansion_at_300_K_1e-6_per_K": 7.5, "expansion_by_axis_at_300_K_1e-6_per_K": {"a": 8.5, "b": 7.4, "c": 6.6}, "principal_expansions_at_300_K_1e-6_per_K": [3.9, 7.4, 11.2], "mean_linear_expansion_by_temperature_1e-6_per_K": {"100 K": 2.7, "200 K": 5.9, "300 K": 7.5, "400 K": 8.3, "500 K": 8.8, "700 K": 9.3, "1000 K": 9.6, "1300 K": 9.7}, "mean_linear_expansion_from_300_to_1000_K_1e-6_per_K": 9.0, "fully_quasi_harmonic_expansion_at_300_K_1e-6_per_K": 7.7, "mean_gruneisen_parameter_at_300_K": 1.19, "mean_frequency_by_third_of_the_modes_cm-1": {"lowest": 183, "middle": 355, "highest": 683}, "gruneisen_parameter_by_third_of_the_modes": {"lowest": 1.2, "middle": 1.4, "highest": 0.9}, "part_of_mean_expansion_by_third_of_the_modes_1e-6_per_K": {"lowest": 3.1, "middle": 3.1, "highest": 1.2}, "thermal_pressure_at_300_K_MPa_per_K": 3.2, "zero_point_swelling_percent_of_volume": 0.78, "volume_at_300_K_Å3_per_atom": 11.05, "density_at_300_K_g_per_cm3": 6.81, "static_bulk_modulus_GPa": 148, "bulk_modulus_at_0_K_GPa": 144, "bulk_modulus_at_300_K_GPa": 141, "heat_capacity_at_constant_pressure_at_300_K_J_per_K_mol_atoms": 18.2, "specific_heat_at_300_K_J_per_g_K": 0.401, "calculated_wavevectors": [{"at": "q = (0, 1/4, 1/4)", "percent_of_zone": 25.0, "modes_as_cm-1_and_gruneisen_parameter": [[65, 1.2], [78, 2.0], [102, 1.8], [122, 1.1], [157, 1.2], [171, 1.41], [213, 0.73], [223, 1.08], [243, 1.19], [257, 1.44], [264, 1.72], [275, 0.41], [288, 1.59], [294, 1.34], [303, 1.53], [321, 1.7], [332, 1.03], [346, 1.38], [361, 0.91], [375, 1.77], [385, 0.9], [410, 0.79], [418, 1.23], [439, 1.44], [458, 1.47], [501, 1.5], [519, 0.96], [549, 0.98], [643, 0.74], [674, 0.92], [708, 0.78], [735, 0.68], [809, 0.76], [813, 0.74], [899, 0.64], [911, 0.65]]}, {"at": "q = (1/4, 1/4, 1/4)", "percent_of_zone": 25.0, "modes_as_cm-1_and_gruneisen_parameter": [[82, 1.6], [84, 0.8], [112, 1.1], [121, 1.6], [159, 1.2], [178, 1.19], [220, 1.57], [227, 0.87], [243, 0.84], [252, 1.23], [263, 1.69], [270, 0.41], [282, 2.09], [288, 1.64], [303, 1.24], [312, 1.93], [317, 0.74], [348, 0.97], [367, 1.29], [378, 1.36], [391, 1.38], [401, 1.05], [433, 1.26], [446, 1.36], [473, 1.19], [493, 1.47], [521, 0.94], [552, 0.94], [597, 0.77], [663, 0.92], [712, 0.73], [715, 0.78], [778, 0.75], [866, 0.64], [895, 0.66], [911, 0.69]]}, {"at": "q = (1/4, 1/4, −1/4)", "percent_of_zone": 25.0, "modes_as_cm-1_and_gruneisen_parameter": [[76, 1.2], [82, 1.0], [109, 1.5], [113, 0.9], [161, 1.1], [183, 1.15], [210, 0.96], [215, 0.73], [227, 0.79], [256, 0.8], [262, 1.55], [284, 1.26], [293, 1.96], [303, 1.75], [311, 0.64], [318, 1.82], [340, 1.16], [349, 1.22], [353, 1.92], [366, 1.49], [381, 1.21], [402, 1.59], [409, 0.7], [428, 1.07], [459, 1.36], [484, 1.53], [522, 0.91], [552, 0.99], [654, 0.85], [680, 0.8], [692, 0.78], [737, 0.76], [811, 0.65], [817, 0.76], [891, 0.62], [911, 0.66]]}, {"at": "q = (1/2, 1/4, −1/4)", "percent_of_zone": 25.0, "modes_as_cm-1_and_gruneisen_parameter": [[90, 1.0], [100, 1.4], [112, 1.2], [114, 0.8], [162, 1.1], [189, 0.81], [206, 1.61], [215, 0.72], [232, 0.58], [257, 0.53], [270, 1.31], [273, 1.43], [283, 2.13], [298, 2.21], [314, 0.6], [322, 2.24], [329, 1.2], [340, 0.49], [350, 1.4], [368, 1.49], [386, 1.52], [401, 1.55], [419, 1.27], [438, 1.18], [466, 1.21], [480, 1.28], [522, 0.92], [555, 0.95], [631, 0.8], [654, 0.9], [706, 0.76], [715, 0.78], [787, 0.72], [859, 0.62], [894, 0.67], [906, 0.68]]}]}, "measured": ["The measured bulk modulus is 160 ± 13 GPa, by high-pressure x-ray diffraction, on a powder (Ruiz-Fuertes et al., arXiv:0911.5609, 2009).", "Measured: bulk modulus 160 GPa (wolframite, powder, high-pressure x-ray diffraction).", "Measured: density 6.8 g/cm³ (monoclinic).", "Measured: density 6.89 g/cm³.", "Measured: heat capacity 109.08 J/(mol K) (298.15 K, low-temperature calorimetry).", "Measured: heat capacity 109 J/(mol K) (296.01 K).", "Measured: heat capacity 26.14 cal/(mol K) (298 K).", "Measured: linear thermal expansion coefficient 8.26 10⁻⁶/K (along b, 303 to 873 K, high-temperature powder XRD).", "Measured: volume 11.00 Å³/atom (diffraction).", "Measured: volume 10.98 Å³/atom (diffraction)."], "ground_state": {"method": "r²SCAN", "program": "dft", "energy_above_hull_meV_per_atom": 0, "magnetic_order": "none"}, "notes_on_the_results": {"notes": ["As a check, a set that samples the zone more coarsely (one special wavevector, in a supercell of 48 atoms) gives a mean coefficient of 7.1 × 10⁻⁶/K and a mean Grüneisen parameter of 1.12, both at 300 K. In one direction the two sets' coefficients differ by up to 1.5 × 10⁻⁶/K. Both sets were chosen by the learned potential PET-OMAD, which gives 7.5 × 10⁻⁶/K for the mean coefficient at 300 K, on a structure that the potential relaxed and DFT didn't.", "In the coarser set of wavevectors, the Grüneisen parameters of the groups of modes differ by up to 0.13, and their mean frequencies by up to 1%.", "No mode at these wavevectors has a negative Grüneisen parameter.", "In so low a symmetry the expansion's principal directions needn't be the cell's axes. That of the lowest coefficient lies at 53° to a, 90° to b and 38° to c, and that of the highest at 37° to a, 90° to b and 52° to c. At the rate that holds at 300 K, β changes by +0.41° for each 1000 K.", "In DFT the crystal has no imaginary mode at the wavevectors that were calculated for these numbers, near the volume that zero-point motion gives it. It is stable throughout the zone in the learned potential PET-OMAD, on a structure that the potential relaxed and DFT didn't. But in the learned potentials PET-MAD and PET-OMat, which relax the structure in place of DFT, the crystal has imaginary modes of 34i and 37i cm⁻¹ at rest or under a slight strain. None of the distortions that DFT tried, which a separate search in learned potentials chose and which were frozen in with nothing relaxed, lowers its energy by as much as 0.3 meV per atom. If it has a very soft mode after all, so few wavevectors miss what that adds.", "A separate calculation of its harmonic spectrum, by frozen waves, found no imaginary mode at its own wavevectors.", "The remaining notes are on the crystal's structure and ground state.", "Only estimates put some other structures of this formula higher, so one may still be lower. They rest partly on a stored DFT result in the DFT code's r²SCAN, and partly on a structure that a learned potential relaxed, and DFT didn't."]}, "run_times": {"this_property": ["The learned potential PET-OMAD, relaxation, and quasi-harmonic phonons in supercells (12-atom unit cell): 2.7 min on 4 vCPUs (AMD EPYC).", "The learned potential PET-MAD, relaxation, and quasi-harmonic phonons in supercells (12-atom unit cell): 3.6 min on 4 vCPUs (AMD EPYC).", "The learned potential PET-OMat, relaxation, and quasi-harmonic phonons in supercells (12-atom unit cell): 2.7 min on 4 vCPUs (AMD EPYC).", "The learned potential PET-MAD, search for soft phonons and shears in small supercells, with nothing relaxed (12-atom unit cell, 8 irreducible q-points): 31 s on 4 vCPUs (Intel Xeon).", "The learned potential PET-OMat, search for soft phonons and shears in small supercells, with nothing relaxed (12-atom unit cell, 8 irreducible q-points): 35 s on 4 vCPUs (AMD EPYC).", "r²SCAN single point, 2 runs (24 atoms, 144 k-points): 8 to 11 s each on 16 vCPUs (AMD EPYC).", "r²SCAN single point, 653 runs: from 9 s (12 atoms, 300 k-points) to 29 s (48 atoms, 3×3×3 k-mesh) on 16 vCPUs (AMD EPYC), summing to 3.5 h.", "r²SCAN single point, 48 runs (12 atoms, 160 k-points): 7 to 12 s each on 4 vCPUs (AMD EPYC), summing to 7.5 min.", "Together these used 58 vCPU-hours."]}}